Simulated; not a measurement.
{"material": "I4₁md NbP(001) on Fm-3m ErSb(100)", "family": "joints between two conductors", "design": {"substrate": "ErSb", "film": "NbP", "fit": 1}, "method": "One abrupt interface between two stoichiometric slabs in vacuum, at 0 K, with the film strained to the substrate. Indices are on the axes of each space group's standard setting. Each crystal was relaxed beforehand in r²SCAN+rVV10 in VASP. The learned potential PET-MAD ranked its faces and endings, and with D3 chose the arrangement, and but for magnetic metals and some other magnets set the film's thinning and inner displacements and each slab's far face, which DFT holds as they are. On earlier builds of our DFT code (PAW, 480 eV, dipole correction), r²SCAN+rVV10 first relaxed up to 6 Å on each side of the interface, and the same atoms of each slab alone, for up to three pairs of endings. The reported pair is the one that then had the highest work of separation less the cost of its two cuts, which is the potential's less what the bare slabs gain in DFT. The (001) of NbP is cut with its metal outermost. Wherever its bare slab's outer plane isn't yet wholly of P, the method starts that slab again with its outer bilayer slid and turned over, so that each Nb lies over an atom of P in the next bilayer, and each P over one of Nb. The film is then joined to the substrate again. PET-MAD, with D3, tries 48 placings of the two relaxed slabs as rigid bodies, and r²SCAN+rVV10 relaxes the best. That cell ends 0.10 J/m² below the first, so it's reported, and its positions from the learned potential are that placing's. In the reported joined cell, NbP's outer plane is wholly of P. The other bare slab is the search's own, and may not be its lowest.", "check_against_measurements": {"summary": "The works were compared with published values for 30 pairs. The 6 pairs of solid elements, whose values rest on estimated surface energies, were 0.27 J/m² off (root mean square), but the 24 of a metal on a carbide, nitride or boride, mostly measured as liquid drops and then raised by 28% (the median by which the solid metals' calculated surface energies exceed their liquids' measured surface tensions), were 1.3 J/m² too high on average, and their differences hardly beat predicting none (1.15 against 1.26 J/m²). The work functions of 41 faces, nearly all of elements, were 0.31 eV off, and 0.11 eV too low on average. Works between other compounds, and the distance, are unchecked. About a fifth of the library was added after this comparison: most of its magnets, ordered alloys and semimetals, every crystal of over 24 atoms, and those with Pr, Nd or a noble gas.", "properties": {"work of separation": {"bar": "missed, with an error in a change of 1.18 J/m², against a bar of 0.45 and 1.44 for predicting no change", "least_change_taken_as_resolved": "1.45 J/m²"}, "contact potential": {"bar": "missed, with an error in a change of 0.41 eV, against a bar of 0.30 and 0.82 for predicting no change", "least_change_taken_as_resolved": "0.45 eV"}}}, "warnings": ["Nothing tests how far the two crystals would react in time, or whether this interface could be grown. Other faces, endings or oxygen contents can give very different values."], "caution": "Some of these results are doubtful; see the notes after them.", "substrate": {"formula": "ErSb", "space_group": "Fm-3m", "lattice_lengths_A": [6.12, 6.12, 6.12], "face": "(100)", "cells_in_the_ending": 1, "outer_planes_before_relaxing": "ErSb, ErSb at 3.1 Å", "on_the_relaxed_bare_face": "each element's outermost atom lies at a depth of 0.0 Å for Sb and 0.3 Å for Er", "bare_work_function_eV": 4.14}, "film": {"formula": "NbP", "space_group": "I4_1md", "lattice_lengths_A": [3.334, 3.334, 11.399], "face": "(001)", "cells_in_the_ending": 1, "outer_planes_before_relaxing": "Nb, P at 0.9 Å, Nb at 2.8 Å", "on_the_relaxed_bare_face": "each element's outermost atom lies at a depth of 0.0 Å for P and 0.8 Å for Nb", "note": "The lattice lengths are the unstrained crystal's, and the bare levels the strained film's.", "bare_work_function_eV": 4.6}, "fit": "8 cells of NbP(001) on 5 of ErSb(100), with [110] along [01-3], in 93.6 Å² and 120 atoms; the film is strained by +2.6% and +2.6% in the plane and −2.3% along its normal", "values": {"work_of_separation_J_per_m2": 0.92, "shortest_distance_across_A": null, "contact_potential_eV": 0.46}, "standard_errors": {}, "definitions": {"work_of_separation_J_per_m2": "The energy to part the interface into two relaxed slabs, with the film still strained.", "shortest_distance_across_A": "The shortest distance between an atom of the substrate and one of the film.", "contact_potential_eV": "The film's work function less the substrate's, on the bare faces that join."}, "search": ["the learned potential PET-MAD, with D3's dispersion, relaxed 32 placings, and has a work of separation of 2.26 J/m² for the first joined cell, against its own bare slabs", "ErSb ends, before relaxing and in one cell of its face, in ErSb, ErSb at 3.1 Å", "NbP ends, before relaxing and in one cell of its face, in Nb, P at 0.9 Å, Nb at 2.8 Å", "the potential has no spin, and was given Y in place of Er"], "other_endings": [], "bonding": null, "structure": {"cell_A": [[4.327, 8.654, 0.0], [-8.654, 4.327, 0.0], [0.0, 0.0, 38.4]], "symbols": "Er Sb Er Sb Er Sb Er Sb Er Sb Er Sb Er Sb Er Sb Er Sb Er Sb Er Sb Er Sb Er Sb Er Sb Er Sb Er Sb Er Sb Er Sb Er Sb Er Sb P Nb P Nb P Nb P Nb P Nb P Nb P Nb P Nb P Nb P Nb P Nb P Nb P Nb P Nb P Nb P Nb P Nb P Nb P Nb P Nb P Nb P Nb P Nb P Nb P Nb P Nb P Nb P Nb P Nb P Nb P Nb P Nb P Nb P Nb P Nb P Nb P Nb P Nb P Nb P Nb", "substrate_atoms": 40, "positions_from_the_learned_potential_A": [[-2.17, 6.5, 7.56], [-4.33, 4.34, 7.3], [-4.33, 4.33, 10.48], [-2.17, 6.5, 10.56], [-2.16, 6.49, 13.63], [-4.33, 4.33, 13.53], [-4.33, 4.33, 16.51], [-2.16, 6.49, 16.76], [-2.17, 10.83, 7.56], [-4.33, 8.66, 7.3], [-4.33, 8.66, 10.48], [-2.17, 10.83, 10.56], [-2.16, 10.82, 13.63], [-4.33, 8.66, 13.53], [-4.33, 8.65, 16.51], [-2.16, 10.82, 16.76], [-6.5, 6.5, 7.56], [-0.0, 0.01, 7.3], [-0.0, 0.01, 10.48], [-6.49, 6.5, 10.56], [-6.49, 6.49, 13.63], [0.0, 0.0, 13.53], [-4.33, 12.98, 16.51], [-6.49, 6.49, 16.76], [2.16, 6.5, 7.56], [-0.0, 4.34, 7.3], [-0.0, 4.33, 10.48], [2.16, 6.5, 10.56], [2.16, 6.49, 13.63], [0.0, 4.33, 13.53], [0.0, 4.33, 16.51], [2.17, 6.49, 16.76], [-2.17, 2.17, 7.56], [-0.0, 8.66, 7.3], [-0.0, 8.66, 10.48], [-2.17, 2.17, 10.56], [-2.16, 2.17, 13.63], [0.0, 8.66, 13.53], [0.0, 8.65, 16.51], [-2.16, 2.16, 16.76], [-1.6, 10.29, 31.1], [0.56, 9.21, 30.28], [-6.47, 3.26, 28.35], [-4.31, 2.18, 27.42], [-3.78, 11.37, 25.55], [-1.62, 10.29, 24.65], [-3.24, 9.75, 22.78], [-1.08, 8.67, 21.95], [-3.24, 4.34, 19.29], [-1.07, 3.26, 20.1], [-3.77, 5.96, 31.1], [-1.6, 4.88, 30.28], [-4.31, 7.58, 28.35], [-2.15, 6.5, 27.42], [-5.94, 7.04, 25.55], [-3.78, 5.96, 24.65], [-5.4, 5.42, 22.78], [-3.24, 4.34, 21.95], [-5.4, 10.83, 19.29], [-2.15, 6.5, 20.1], [-0.52, 7.04, 31.1], [1.64, 5.96, 30.28], [-1.07, 8.67, 28.35], [1.1, 7.59, 27.42], [-2.7, 8.13, 25.55], [-0.53, 7.04, 24.65], [-2.16, 6.5, 22.78], [0.01, 5.42, 21.95], [-7.56, 6.5, 19.29], [-4.32, 2.18, 20.1], [2.72, 8.12, 31.1], [-3.77, 11.37, 30.28], [-2.15, 1.09, 28.35], [-8.64, 4.34, 27.42], [0.55, 9.21, 25.55], [2.71, 8.12, 24.65], [1.09, 7.58, 22.78], [-5.4, 10.83, 21.95], [0.01, 5.42, 19.29], [1.09, 7.59, 20.1], [-2.69, 2.71, 31.1], [-0.52, 1.63, 30.28], [-3.23, 4.34, 28.35], [-1.07, 3.26, 27.42], [-4.86, 3.8, 25.55], [-2.7, 2.72, 24.65], [-4.32, 2.18, 22.78], [-2.16, 1.09, 21.95], [-4.32, 7.58, 19.29], [-6.48, 8.67, 20.1], [0.56, 3.8, 31.1], [-5.93, 7.04, 30.28], [0.02, 5.42, 28.35], [-6.48, 8.67, 27.42], [-1.61, 4.88, 25.55], [0.55, 3.8, 24.65], [-1.07, 3.26, 22.78], [-7.57, 6.5, 21.95], [-1.07, 8.67, 19.29], [-3.23, 9.75, 20.1], [-4.85, 9.2, 31.1], [-2.68, 8.12, 30.28], [-5.39, 10.83, 28.35], [-3.23, 9.75, 27.42], [1.63, 5.96, 25.55], [-4.86, 9.21, 24.65], [-6.48, 8.67, 22.78], [-4.32, 7.58, 21.95], [-6.48, 3.26, 19.29], [-5.4, 5.42, 20.1], [-7.01, 4.88, 31.1], [-4.85, 3.8, 30.28], [-7.56, 6.5, 28.35], [-5.39, 5.42, 27.42], [-0.53, 1.63, 25.55], [-7.02, 4.88, 24.65], [-8.65, 4.34, 22.78], [-6.48, 3.26, 21.95], [-2.15, 1.09, 19.29], [-8.64, 4.34, 20.1]], "relaxed_positions_A": [[-2.17, 6.5, 7.56], [-4.33, 4.34, 7.3], [-4.33, 4.33, 10.48], [-2.17, 6.5, 10.56], [-2.17, 6.5, 13.67], [-4.33, 4.32, 13.58], [-4.34, 4.26, 16.69], [-2.17, 6.5, 16.74], [-2.17, 10.83, 7.56], [-4.33, 8.66, 7.3], [-4.33, 8.66, 10.48], [-2.17, 10.83, 10.56], [-2.18, 10.82, 13.57], [-4.34, 8.65, 13.58], [-4.41, 8.7, 16.68], [-2.26, 10.75, 16.63], [-6.5, 6.5, 7.56], [-0.0, 0.01, 7.3], [-0.0, 0.01, 10.48], [-6.49, 6.5, 10.56], [-6.5, 6.49, 13.56], [-0.0, 0.01, 13.59], [-4.33, 12.99, 16.76], [-6.41, 6.4, 16.6], [2.16, 6.5, 7.56], [-0.0, 4.34, 7.3], [-0.0, 4.33, 10.48], [2.16, 6.5, 10.56], [2.16, 6.51, 13.56], [0.01, 4.34, 13.58], [0.08, 4.29, 16.68], [2.08, 6.59, 16.6], [-2.17, 2.17, 7.56], [-0.0, 8.66, 7.3], [-0.0, 8.66, 10.48], [-2.17, 2.17, 10.56], [-2.16, 2.17, 13.57], [-0.01, 8.67, 13.58], [0.01, 8.72, 16.67], [-2.08, 2.24, 16.62], [-1.6, 10.29, 31.0], [0.57, 9.21, 30.18], [-6.47, 3.26, 28.25], [-4.31, 2.18, 27.32], [-3.77, 11.38, 25.46], [-1.61, 10.29, 24.56], [-3.21, 9.74, 22.67], [-1.06, 8.65, 21.85], [-3.27, 4.34, 19.26], [-1.09, 3.23, 19.95], [-3.76, 5.96, 31.0], [-1.6, 4.88, 30.18], [-4.3, 7.59, 28.25], [-2.14, 6.51, 27.32], [-5.94, 7.05, 25.46], [-3.77, 5.97, 24.56], [-5.4, 5.45, 22.66], [-3.25, 4.36, 21.85], [-5.32, 10.85, 19.15], [-2.15, 6.51, 19.87], [-0.52, 7.05, 31.0], [1.65, 5.97, 30.18], [-1.06, 8.67, 28.25], [1.1, 7.59, 27.32], [-2.69, 8.13, 25.46], [-0.53, 7.05, 24.56], [-2.15, 6.51, 22.66], [-0.01, 5.41, 21.84], [-7.63, 6.5, 19.15], [-4.31, 2.18, 20.0], [2.73, 8.13, 31.0], [-3.76, 11.38, 30.18], [-2.14, 1.1, 28.25], [-8.63, 4.35, 27.32], [0.56, 9.21, 25.46], [2.72, 8.13, 24.56], [1.1, 7.57, 22.66], [-5.37, 10.82, 21.85], [0.03, 5.39, 19.24], [1.15, 7.55, 19.96], [-2.68, 2.72, 31.0], [-0.51, 1.64, 30.18], [-3.22, 4.34, 28.25], [-1.06, 3.26, 27.32], [-4.85, 3.8, 25.46], [-2.69, 2.72, 24.56], [-4.31, 2.18, 22.67], [-2.16, 1.09, 21.87], [-4.33, 7.62, 19.24], [-6.48, 8.67, 19.99], [0.57, 3.8, 31.0], [-5.92, 7.05, 30.18], [0.02, 5.43, 28.25], [-6.47, 8.67, 27.32], [-1.61, 4.89, 25.46], [0.55, 3.8, 24.56], [-1.09, 3.27, 22.67], [-7.58, 6.52, 21.85], [-1.02, 8.68, 19.25], [-3.2, 9.79, 19.94], [-4.84, 9.21, 31.0], [-2.68, 8.13, 30.18], [-5.39, 10.83, 28.25], [-3.22, 9.75, 27.32], [1.64, 5.97, 25.46], [-4.85, 9.21, 24.56], [-6.48, 8.67, 22.66], [-4.29, 7.61, 21.84], [-6.48, 3.33, 19.2], [-5.45, 5.47, 19.96], [-7.01, 4.88, 31.0], [-4.84, 3.8, 30.18], [-7.55, 6.51, 28.25], [-5.39, 5.43, 27.32], [-0.53, 1.64, 25.46], [-7.02, 4.88, 24.56], [-8.64, 4.34, 22.67], [-6.46, 3.27, 21.86], [-2.13, 1.03, 19.21], [-8.64, 4.34, 20.04]], "largest_force_eV_per_A": 0.074}, "notes_on_the_results": {"warnings": ["ErSb has few states at its Fermi level, which its faces, strain or doping can therefore move, and it's calculated without spin–orbit coupling.", "The joined cell has rearranged, moving an atom of Nb in NbP by 2.0 Å, and another search could end elsewhere.", "Alone, the slab of NbP has rearranged, moving an atom of Nb by 2.0 Å, much as in the joined cell. Its bare levels are that slab's, and the work is measured against it.", "The 4f electrons of Er are held in the core, as for a trivalent atom. The earlier builds, which ran the first relaxations and any first HSE06 run, had pslibrary's PAW files with an added f projector that was set by agreement with VASP.", "The new slab is one more start, and not a search of the face's reconstructions, and the second joined cell is one more placing. A lower joined cell would have a higher work, and could have another line-up and dipole. The comparison with measurements had each search's own bare slabs and joined cell, so it doesn't test a work that is found this way.", "The two joined cells are within 0.15 J/m² of each other, so either may form."], "why_null": "Values of shortest_distance_across_A and bonding that aren't known to be sound are left out."}, "run_times": ["structure search with the learned potential PET-MAD and D3 (120 atoms): 192 s on 16 vCPUs (AMD EPYC).", "r²SCAN+rVV10 relaxation of a slab in our DFT code, 3 runs (40 to 120 atoms): 33 to 344 s each on 16 vCPUs (AMD EPYC, Intel Xeon).", "r²SCAN+rVV10 single point of a slab in our DFT code (120 atoms): 869 s on 60 vCPUs (Intel Xeon).", "r²SCAN+rVV10 single point of a slab in our DFT code, 2 runs (40 to 80 atoms): 39 to 66 s each on 16 vCPUs (AMD EPYC).", "r²SCAN+rVV10 single point of a slab in our DFT code, 4 runs (80 to 120 atoms): 35 to 298 s each on 16 vCPUs (AMD EPYC).", "r²SCAN+rVV10 single point of a slab in our DFT code (40 atoms): 72 s on 8 vCPUs (Intel Xeon).", "r²SCAN+rVV10 relaxation of a slab in our DFT code (80 atoms): 144 s on 8 vCPUs (Intel Xeon).", "search of a film's placings with the learned potential PET-MAD and D3 (120 atoms): 41 s on 16 vCPUs (Intel Xeon).", "r²SCAN+rVV10 relaxation of a slab in our DFT code (120 atoms): 146 s on 16 vCPUs (AMD EPYC)."]}